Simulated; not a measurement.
{"material": "PdSn on Ge(111)", "family": "metallic compounds on silicon and germanium", "design": {"semiconductor": "Ge", "face": "(111)", "contact": "PdSn"}, "name": "PdSn on Ge(111)", "semiconductor": "Ge", "semiconductor_face": "(111)", "contact": "PdSn", "contact_structure": "relaxed from COD 9008938", "contact_space_group": "Pnma", "spin": "none, so any magnetic order is left out", "terminating_element": null, "segregated_element": null, "method": "Periodic cells of alternating semiconductor and contact, each with two interfaces and its own orientation of the contact, which takes the strain. The learned potential PET-MAD chose each cell's endings and arrangement. Our DFT code then relaxed all but the semiconductor's middle in r²SCAN (PAW, 480 eV). A barrier joins r²SCAN's Fermi level to the bulk's HSE06 band edges through the electrostatic potential in that middle, with spin–orbit coupling in the valence edge. It and the interface energy are means of the cell's two interfaces. The interface energy is against the bulk semiconductor and the strained contact, whose strain energy is the learned potential's, at the chemical potentials given, which are in the middle of any range that is left free, and against the pure element for any added atoms. That with no reservoir has each cell at the potentials that favour it least, of those that the two crystals allow. A relaxation has settled once its forces are under 0.12 eV/Å and the next step promises under 0.03 eV, or once they are under 0.35 eV/Å and two steps have gained under 0.03 eV.", "check_against_measurements": {"summary": "This method failed its comparison with measurements on such contacts. Against published barriers of 12 compound contacts on Si and Ge, half of them sputtered nitrides and most with one reading, it was 0.30 eV off (root mean square). The difference between two contacts was 0.36 eV off, which is worse than the 0.26 eV of predicting none, and had the right sign in only 7 of 18 pairs that differ by 0.2 eV or more. Three of the nitrides, including the worst miss, had an amorphous layer at the interface, which the calculation lacks, but it fails without them too. SiGe and interface energies are unchecked. So these values are this method's, and aren't known to be a real contact's.", "properties": {}}, "known_limit": "In the comparison with measurements, six of the seven contacts on Ge whose electron barriers were calculated under 0.35 eV measure 0.49 to 0.60 eV. So a low calculated electron barrier on Ge, or a high one for holes, is probably not a real contact's.", "notes": ["every interface is clean and at 0 K; the search lets the outer 3 to 4 Å of each crystal mix, which for a reactive metal can take up most or all of the contact, as that may be only 11 Å thick", "the search is short and can miss the lowest arrangement, and the barriers have no image lowering or band bending", "the k-mesh is shifted to leave out the zone's centre, so states at a band's very edge aren't sampled; a negative barrier means that the Fermi level lies in the band, and its size is rough", "VASP supplied the band edges' small steps from the k-mesh to the true extrema, and the spin–orbit shift"], "caution": "Some of these results are doubtful; see the notes after them.", "electron_barrier_eV": 0.69, "hole_barrier_eV": -0.04, "hse06_band_gap_eV": 0.65, "interface_energy_J_per_m2": 0.72, "interface_energy_with_no_reservoir_J_per_m2": 0.81, "values_are": "means over the cells", "cells_without_a_result": 0, "barrier_standard_error_eV": 0.07, "barrier_standard_error_is": "from the 0.14 eV by which such a contact's cells usually scatter", "chemical_potentials_against_the_elements_eV": {"Ge": 0.0, "Pd": -0.57, "Sn": -0.57}, "cells": [{"contact_face": "(102)", "contact_strains_percent": [2.2, 0.3], "area_angstrom2": 111.6, "formula": "Ge126Pd34Sn32", "electron_barrier_eV": 0.65, "hole_barrier_eV": 0.0, "interface_energy_J_per_m2": 0.71, "k_mesh": [4, 2, 1], "largest_force_eV_per_angstrom": 0.051, "relaxation_settled": true, "thickest_mixed_layer_angstrom": 0.0, "contact_atoms": 66, "contact_atoms_over_3.6_angstrom_from_the_semiconductors": 40, "structure_from_the_learned_potential": {"lattice_angstrom": [[8.027, 0.0, 0.0], [0.0, 13.902, 0.0], [-2.017, -6.145, 37.6]], "species": ["Pd", "Pd", "Pd", "Pd", "Sn", "Sn", "Sn", "Sn", "Sn", "Sn", "Pd", "Pd", "Sn", "Sn", "Pd", "Pd", "Pd", "Ge", "Ge", "Ge", "Ge", "Ge", "Ge", "Ge", "Ge", "Ge", "Ge", "Ge", "Ge", "Ge", "Ge", "Ge", "Ge", "Ge", "Ge", "Ge", "Ge", "Ge", "Ge", "Ge", "Ge", "Ge", "Ge", "Ge", "Ge", "Ge", "Ge", "Ge", "Ge", "Ge", "Ge", "Ge", "Ge", "Ge", "Ge", "Ge", "Ge", "Ge", "Ge", "Ge", "Ge", "Ge", "Ge", "Ge", "Ge", "Ge", "Ge", "Ge", "Ge", "Ge", "Ge", "Ge", "Ge", "Ge", "Ge", "Ge", "Ge", "Ge", "Ge", "Ge", "Ge", "Ge", "Ge", "Ge", "Ge", "Ge", "Ge", "Ge", "Ge", "Ge", "Ge", "Ge", "Ge", "Ge", "Ge", "Ge", "Ge", "Ge", "Ge", "Ge", "Ge", "Ge", "Ge", "Ge", "Ge", "Ge", "Ge", "Ge", "Ge", "Ge", "Ge", "Ge", "Ge", "Ge", "Ge", "Ge", "Ge", "Ge", "Ge", "Ge", "Ge", "Ge", "Ge", "Ge", "Ge", "Ge", "Ge", "Ge", "Ge", "Ge", "Ge", "Ge", "Ge", "Ge", "Ge", "Ge", "Ge", "Ge", "Ge", "Ge", "Ge", "Ge", "Ge", "Pd", "Pd", "Pd", "Sn", "Sn", "Pd", "Pd", "Sn", "Sn", "Sn", "Sn", "Sn", "Sn", "Pd", "Pd", "Pd", "Pd", "Pd", "Pd", "Sn", "Sn", "Pd", "Pd", "Sn", "Sn", "Sn", "Sn", "Pd", "Pd", "Sn", "Sn", "Pd", "Pd", "Pd", "Pd", "Sn", "Sn", "Pd", "Pd", "Sn", "Sn", "Sn", "Sn", "Pd", "Pd", "Sn", "Sn", "Pd", "Pd"], "cartesian_positions_angstrom": [[4.011, 8.1, -15.534], [0.0, 8.111, -15.515], [0.001, 5.0, -14.983], [4.014, 4.96, -14.98], [4.015, 10.759, -14.924], [0.003, 10.784, -14.913], [1.973, 3.129, -14.506], [6.054, 3.123, -14.492], [0.004, 0.457, -14.49], [4.018, 0.503, -14.432], [6.004, 12.516, -14.405], [2.027, 12.518, -14.4], [2.019, 6.672, -14.208], [6.006, 6.671, -14.21], [2.007, 9.363, -13.678], [6.019, 9.361, -13.68], [0.004, 2.477, -12.631], [4.022, 2.266, -12.059], [0.003, 9.154, -11.987], [4.018, 9.196, -11.972], [1.987, 12.825, -11.95], [6.048, 12.823, -11.954], [6.007, 5.785, -11.703], [2.036, 5.785, -11.702], [1.88, 3.359, -11.238], [6.162, 3.359, -11.234], [0.002, 0.297, -11.249], [1.99, 10.487, -11.164], [6.048, 10.487, -11.163], [4.019, 13.895, -11.026], [0.007, 6.923, -10.937], [4.02, 6.963, -10.914], [0.005, 0.059, -8.724], [2.006, 3.446, -8.71], [6.032, 3.447, -8.708], [2.005, 10.419, -8.654], [6.033, 10.419, -8.653], [4.018, 0.009, -8.58], [0.005, 6.941, -8.516], [4.019, 6.955, -8.5], [0.005, 11.627, -7.833], [4.018, 4.593, -7.811], [0.006, 4.59, -7.797], [4.018, 11.576, -7.799], [1.998, 1.164, -7.787], [6.037, 1.165, -7.786], [6.032, 8.127, -7.754], [2.004, 8.127, -7.754], [6.02, 8.11, -5.325], [2.007, 8.11, -5.325], [8.027, 11.585, -5.325], [6.02, 1.158, -5.325], [4.013, 11.585, -5.325], [2.007, 1.158, -5.325], [8.027, 4.634, -5.325], [4.013, 4.634, -5.325], [0.0, 9.268, -4.506], [4.013, 9.268, -4.506], [2.007, 12.744, -4.506], [0.0, 2.317, -4.506], [6.02, 12.744, -4.506], [4.013, 2.317, -4.506], [2.007, 5.793, -4.506], [6.02, 5.793, -4.506], [8.027, 9.268, -2.048], [4.013, 9.268, -2.048], [2.007, 12.744, -2.048], [8.027, 2.317, -2.048], [6.02, 12.744, -2.048], [4.013, 2.317, -2.048], [2.007, 5.793, -2.048], [6.02, 5.793, -2.048], [2.007, 10.427, -1.229], [6.02, 10.427, -1.229], [4.013, 13.902, -1.229], [2.007, 3.476, -1.229], [0.0, 13.902, -1.229], [6.02, 3.476, -1.229], [4.013, 6.951, -1.229], [0.0, 6.951, -1.229], [2.007, 10.427, 1.229], [6.02, 10.427, 1.229], [4.013, 13.902, 1.229], [2.007, 3.476, 1.229], [8.027, 13.902, 1.229], [6.02, 3.476, 1.229], [4.013, 6.951, 1.229], [8.027, 6.951, 1.229], [4.013, 11.585, 2.048], [0.0, 11.585, 2.048], [6.02, 1.158, 2.048], [4.013, 4.634, 2.048], [2.007, 1.158, 2.048], [0.0, 4.634, 2.048], [6.02, 8.11, 2.048], [2.007, 8.11, 2.048], [4.013, 11.585, 4.506], [8.027, 11.585, 4.506], [6.02, 1.158, 4.506], [4.013, 4.634, 4.506], [2.007, 1.158, 4.506], [8.027, 4.634, 4.506], [6.02, 8.11, 4.506], [2.007, 8.11, 4.506], [6.02, 12.744, 5.325], [2.007, 12.744, 5.325], [0.0, 2.317, 5.325], [6.02, 5.793, 5.325], [4.013, 2.317, 5.325], [2.007, 5.793, 5.325], [0.0, 9.268, 5.325], [4.013, 9.268, 5.325], [1.994, 5.775, 7.754], [6.022, 5.776, 7.754], [1.989, 12.74, 7.786], [6.028, 12.74, 7.787], [-0.006, 9.313, 7.797], [4.009, 2.328, 7.799], [4.009, 9.31, 7.812], [-0.005, 2.277, 7.832], [4.007, 6.947, 8.5], [-0.006, 6.962, 8.516], [4.007, 13.894, 8.581], [1.995, 3.482, 8.655], [6.022, 3.483, 8.654], [1.994, 10.458, 8.705], [6.021, 10.458, 8.708], [-0.005, 13.845, 8.723], [4.005, 6.942, 10.913], [8.018, 6.981, 10.936], [4.004, 0.008, 11.029], [1.977, 3.419, 11.166], [6.033, 3.418, 11.166], [-0.007, 13.608, 11.247], [1.861, 10.541, 11.231], [6.143, 10.546, 11.237], [2.017, 8.116, 11.705], [5.99, 8.118, 11.702], [1.974, 1.08, 11.957], [6.036, 1.079, 11.954], [4.005, 4.712, 11.978], [-0.009, 4.752, 11.991], [3.999, 11.634, 12.059], [-0.01, 11.432, 12.626], [6.009, 4.541, 13.683], [1.998, 4.542, 13.684], [2.011, 7.232, 14.212], [5.999, 7.231, 14.208], [2.013, 1.389, 14.404], [5.992, 1.391, 14.4], [4.006, 13.409, 14.433], [8.016, 13.451, 14.486], [6.049, 10.782, 14.504], [1.96, 10.785, 14.493], [-0.009, 3.122, 14.917], [4.004, 3.146, 14.929], [4.005, 8.948, 14.979], [8.018, 8.908, 14.984], [8.016, 5.799, 15.518], [4.006, 5.809, 15.537], [5.968, 12.946, 16.325], [2.039, 12.947, 16.324], [6.002, 1.644, 17.125], [2.008, 1.643, 17.132], [6.018, 9.891, 17.1], [1.99, 9.896, 17.078], [8.014, 7.94, 17.389], [4.004, 7.953, 17.389], [6.018, 5.275, 17.317], [1.99, 5.276, 17.315], [8.016, 3.384, 17.742], [4.006, 3.404, 17.752], [8.015, 11.626, 17.668], [4.005, 11.6, 17.717], [-0.01, 0.289, 18.455], [4.007, 0.286, 18.468], [6.009, 7.475, 19.149], [1.995, 7.478, 19.136], [6.014, 10.039, 19.935], [1.996, 10.065, 19.885], [6.011, 4.378, 19.857], [1.993, 4.357, 19.847], [8.008, 2.49, 20.285], [4.01, 2.49, 20.287], [6.012, 13.728, 20.216], [1.997, 13.717, 20.213], [8.01, 11.776, 20.497], [4.012, 11.77, 20.52], [8.024, 6.115, 20.477], [3.992, 6.115, 20.47], [0.034, 8.717, 21.275], [3.964, 8.716, 21.274]]}, "structure_relaxed_in_r2scan": {"lattice_angstrom": [[8.027, 0.0, 0.0], [0.0, 13.902, 0.0], [-2.022, -6.146, 37.539]], "species": ["Pd", "Pd", "Pd", "Pd", "Sn", "Sn", "Sn", "Sn", "Sn", "Sn", "Pd", "Pd", "Sn", "Sn", "Pd", "Pd", "Pd", "Ge", "Ge", "Ge", "Ge", "Ge", "Ge", "Ge", "Ge", "Ge", "Ge", "Ge", "Ge", "Ge", "Ge", "Ge", "Ge", "Ge", "Ge", "Ge", "Ge", "Ge", "Ge", "Ge", "Ge", "Ge", "Ge", "Ge", "Ge", "Ge", "Ge", "Ge", "Ge", "Ge", "Ge", "Ge", "Ge", "Ge", "Ge", "Ge", "Ge", "Ge", "Ge", "Ge", "Ge", "Ge", "Ge", "Ge", "Ge", "Ge", "Ge", "Ge", "Ge", "Ge", "Ge", "Ge", "Ge", "Ge", "Ge", "Ge", "Ge", "Ge", "Ge", "Ge", "Ge", "Ge", "Ge", "Ge", "Ge", "Ge", "Ge", "Ge", "Ge", "Ge", "Ge", "Ge", "Ge", "Ge", "Ge", "Ge", "Ge", "Ge", "Ge", "Ge", "Ge", "Ge", "Ge", "Ge", "Ge", "Ge", "Ge", "Ge", "Ge", "Ge", "Ge", "Ge", "Ge", "Ge", "Ge", "Ge", "Ge", "Ge", "Ge", "Ge", "Ge", "Ge", "Ge", "Ge", "Ge", "Ge", "Ge", "Ge", "Ge", "Ge", "Ge", "Ge", "Ge", "Ge", "Ge", "Ge", "Ge", "Ge", "Ge", "Ge", "Ge", "Ge", "Ge", "Pd", "Pd", "Pd", "Sn", "Sn", "Pd", "Pd", "Sn", "Sn", "Sn", "Sn", "Sn", "Sn", "Pd", "Pd", "Pd", "Pd", "Pd", "Pd", "Sn", "Sn", "Pd", "Pd", "Sn", "Sn", "Sn", "Sn", "Pd", "Pd", "Sn", "Sn", "Pd", "Pd", "Pd", "Pd", "Sn", "Sn", "Pd", "Pd", "Sn", "Sn", "Sn", "Sn", "Pd", "Pd", "Sn", "Sn", "Pd", "Pd"], "cartesian_positions_angstrom": [[4.014, 8.104, -15.5], [0.004, 8.133, -15.491], [0.003, 5.022, -14.975], [4.01, 4.965, -14.948], [4.015, 10.764, -14.887], [0.004, 10.803, -14.878], [1.948, 3.116, -14.497], [6.075, 3.111, -14.476], [0.005, 0.433, -14.5], [4.015, 0.531, -14.41], [5.99, 12.524, -14.398], [2.043, 12.526, -14.39], [2.014, 6.686, -14.228], [6.014, 6.677, -14.23], [2.012, 9.382, -13.592], [6.02, 9.376, -13.598], [-0.001, 2.462, -12.614], [4.02, 2.281, -11.98], [0.0, 9.171, -11.938], [4.019, 9.231, -11.922], [1.978, 12.866, -11.942], [6.053, 12.862, -11.946], [5.994, 5.768, -11.717], [2.042, 5.766, -11.717], [1.884, 3.335, -11.229], [6.149, 3.339, -11.222], [-0.0, 0.281, -11.191], [1.973, 10.532, -11.152], [6.058, 10.531, -11.149], [4.017, 13.889, -11.006], [0.004, 6.908, -10.948], [4.016, 6.974, -10.911], [0.002, 0.054, -8.701], [2.0, 3.436, -8.707], [6.032, 3.436, -8.703], [2.003, 10.384, -8.64], [6.029, 10.385, -8.638], [4.015, 0.003, -8.568], [0.003, 6.921, -8.52], [4.016, 6.939, -8.496], [0.003, 11.612, -7.853], [4.015, 4.58, -7.822], [0.003, 4.58, -7.8], [4.016, 11.565, -7.817], [1.997, 1.155, -7.781], [6.033, 1.154, -7.779], [6.031, 8.1, -7.756], [2.001, 8.1, -7.757], [6.02, 8.11, -5.325], [2.007, 8.11, -5.325], [8.027, 11.585, -5.325], [6.02, 1.158, -5.325], [4.013, 11.585, -5.325], [2.007, 1.158, -5.325], [8.027, 4.634, -5.325], [4.013, 4.634, -5.325], [0.0, 9.268, -4.506], [4.013, 9.268, -4.506], [2.007, 12.744, -4.506], [0.0, 2.317, -4.506], [6.02, 12.744, -4.506], [4.013, 2.317, -4.506], [2.007, 5.793, -4.506], [6.02, 5.793, -4.506], [8.027, 9.268, -2.048], [4.013, 9.268, -2.048], [2.007, 12.744, -2.048], [8.027, 2.317, -2.048], [6.02, 12.744, -2.048], [4.013, 2.317, -2.048], [2.007, 5.793, -2.048], [6.02, 5.793, -2.048], [2.007, 10.427, -1.229], [6.02, 10.427, -1.229], [4.013, 13.902, -1.229], [2.007, 3.476, -1.229], [0.0, 13.902, -1.229], [6.02, 3.476, -1.229], [4.013, 6.951, -1.229], [0.0, 6.951, -1.229], [2.007, 10.427, 1.229], [6.02, 10.427, 1.229], [4.013, 13.902, 1.229], [2.007, 3.476, 1.229], [8.027, 13.902, 1.229], [6.02, 3.476, 1.229], [4.013, 6.951, 1.229], [8.027, 6.951, 1.229], [4.013, 11.585, 2.048], [0.0, 11.585, 2.048], [6.02, 1.158, 2.048], [4.013, 4.634, 2.048], [2.007, 1.158, 2.048], [0.0, 4.634, 2.048], [6.02, 8.11, 2.048], [2.007, 8.11, 2.048], [4.013, 11.585, 4.506], [8.027, 11.585, 4.506], [6.02, 1.158, 4.506], [4.013, 4.634, 4.506], [2.007, 1.158, 4.506], [8.027, 4.634, 4.506], [6.02, 8.11, 4.506], [2.007, 8.11, 4.506], [6.02, 12.744, 5.325], [2.007, 12.744, 5.325], [0.0, 2.317, 5.325], [6.02, 5.793, 5.325], [4.013, 2.317, 5.325], [2.007, 5.793, 5.325], [0.0, 9.268, 5.325], [4.013, 9.268, 5.325], [1.995, 5.804, 7.758], [6.025, 5.804, 7.758], [1.993, 12.749, 7.781], [6.029, 12.749, 7.783], [-0.004, 9.324, 7.802], [4.011, 2.338, 7.819], [4.011, 9.323, 7.824], [-0.003, 2.292, 7.855], [4.01, 6.965, 8.5], [-0.004, 6.982, 8.524], [4.011, 13.899, 8.574], [1.998, 3.518, 8.642], [6.022, 3.52, 8.644], [1.994, 10.467, 8.707], [6.026, 10.467, 8.711], [-0.002, 13.849, 8.704], [4.008, 6.932, 10.917], [8.021, 6.995, 10.952], [4.008, 0.014, 11.014], [1.966, 3.373, 11.155], [6.049, 3.372, 11.158], [-0.001, 13.625, 11.196], [1.875, 10.564, 11.228], [6.141, 10.569, 11.235], [2.029, 8.135, 11.726], [5.984, 8.138, 11.725], [1.972, 1.042, 11.957], [6.046, 1.039, 11.952], [4.004, 4.675, 11.928], [-0.004, 4.733, 11.944], [4.005, 11.622, 11.991], [-0.002, 11.445, 12.623], [6.01, 4.524, 13.6], [2.002, 4.53, 13.606], [2.008, 7.229, 14.242], [6.007, 7.221, 14.239], [2.032, 1.383, 14.41], [5.98, 1.381, 14.402], [4.007, 13.375, 14.425], [8.018, 13.474, 14.513], [6.076, 10.791, 14.511], [1.945, 10.794, 14.492], [-0.008, 3.106, 14.892], [4.008, 3.145, 14.901], [4.013, 8.941, 14.965], [8.019, 8.882, 14.992], [8.018, 5.775, 15.507], [4.008, 5.803, 15.516], [5.975, 12.939, 16.325], [2.042, 12.94, 16.327], [6.001, 1.626, 17.12], [2.008, 1.626, 17.128], [6.009, 9.899, 17.106], [2.008, 9.904, 17.064], [8.016, 7.976, 17.396], [4.005, 7.968, 17.383], [6.021, 5.284, 17.329], [1.99, 5.284, 17.329], [8.016, 3.383, 17.698], [4.006, 3.42, 17.703], [8.021, 11.626, 17.614], [4.01, 11.62, 17.688], [-0.01, 0.285, 18.455], [4.006, 0.302, 18.474], [6.01, 7.481, 19.106], [1.995, 7.463, 19.085], [6.006, 10.041, 19.947], [1.992, 10.048, 19.872], [6.011, 4.38, 19.859], [1.996, 4.342, 19.854], [8.007, 2.48, 20.23], [4.01, 2.479, 20.229], [6.011, 13.692, 20.163], [1.996, 13.698, 20.175], [8.018, 11.769, 20.453], [3.994, 11.763, 20.495], [8.027, 6.136, 20.436], [3.992, 6.136, 20.428], [0.028, 8.725, 21.232], [3.959, 8.725, 21.23]]}}, {"contact_face": "(102)", "contact_strains_percent": [2.2, 0.3], "area_angstrom2": 111.6, "formula": "Ge128Pd40Sn40", "electron_barrier_eV": 0.64, "hole_barrier_eV": 0.02, "interface_energy_J_per_m2": 0.75, "k_mesh": [4, 2, 1], "largest_force_eV_per_angstrom": 0.063, "relaxation_settled": true, "thickest_mixed_layer_angstrom": 0.0, "contact_atoms": 80, "contact_atoms_over_3.6_angstrom_from_the_semiconductors": 56, "structure_from_the_learned_potential": {"lattice_angstrom": [[8.027, 0.0, 0.0], [0.0, 13.902, 0.0], [1.988, -4.317, 40.627]], "species": ["Pd", "Pd", "Pd", "Pd", "Pd", "Pd", "Sn", "Sn", "Sn", "Sn", "Sn", "Sn", "Sn", "Sn", "Pd", "Pd", "Pd", "Pd", "Ge", "Ge", "Ge", "Ge", "Ge", "Ge", "Ge", "Ge", "Ge", "Ge", "Ge", "Ge", "Ge", "Ge", "Ge", "Ge", "Ge", "Ge", "Ge", "Ge", "Ge", "Ge", "Ge", "Ge", "Ge", "Ge", "Ge", "Ge", "Ge", "Ge", "Ge", "Ge", "Ge", "Ge", "Ge", "Ge", "Ge", "Ge", "Ge", "Ge", "Ge", "Ge", "Ge", "Ge", "Ge", "Ge", "Ge", "Ge", "Ge", "Ge", "Ge", "Ge", "Ge", "Ge", "Ge", "Ge", "Ge", "Ge", "Ge", "Ge", "Ge", "Ge", "Ge", "Ge", "Ge", "Ge", "Ge", "Ge", "Ge", "Ge", "Ge", "Ge", "Ge", "Ge", "Ge", "Ge", "Ge", "Ge", "Ge", "Ge", "Ge", "Ge", "Ge", "Ge", "Ge", "Ge", "Ge", "Ge", "Ge", "Ge", "Ge", "Ge", "Ge", "Ge", "Ge", "Ge", "Ge", "Ge", "Ge", "Ge", "Ge", "Ge", "Ge", "Ge", "Ge", "Ge", "Ge", "Ge", "Ge", "Ge", "Ge", "Ge", "Ge", "Ge", "Ge", "Ge", "Ge", "Ge", "Ge", "Ge", "Ge", "Ge", "Ge", "Ge", "Ge", "Ge", "Ge", "Ge", "Pd", "Pd", "Sn", "Pd", "Pd", "Sn", "Sn", "Sn", "Sn", "Sn", "Sn", "Sn", "Pd", "Pd", "Pd", "Pd", "Pd", "Pd", "Sn", "Sn", "Pd", "Pd", "Sn", "Sn", "Sn", "Sn", "Pd", "Pd", "Sn", "Sn", "Pd", "Pd", "Pd", "Pd", "Sn", "Sn", "Pd", "Pd", "Sn", "Sn", "Sn", "Sn", "Pd", "Pd", "Sn", "Sn", "Pd", "Pd", "Pd", "Pd", "Sn", "Sn", "Pd", "Pd", "Sn", "Sn", "Sn", "Sn", "Pd", "Pd", "Sn", "Sn"], "cartesian_positions_angstrom": [[4.005, 7.042, -16.268], [-0.008, 7.042, -16.268], [1.996, 13.799, -15.728], [6.01, 13.799, -15.728], [1.996, 3.008, -15.261], [6.009, 3.008, -15.261], [6.016, 11.197, -14.918], [2.003, 11.197, -14.918], [8.011, 4.797, -14.599], [3.998, 4.797, -14.599], [6.014, 7.549, -14.437], [2.001, 7.549, -14.437], [-0.01, 1.385, -14.463], [4.003, 1.385, -14.463], [4.01, 9.44, -14.386], [-0.003, 9.439, -14.386], [4.005, 12.666, -13.765], [-0.008, 12.666, -13.765], [6.032, 5.944, -12.065], [2.019, 5.944, -12.065], [6.023, 12.663, -12.018], [2.01, 12.662, -12.018], [4.02, 9.314, -11.915], [0.006, 9.314, -11.915], [0.009, 2.338, -11.942], [4.022, 2.338, -11.942], [6.028, 3.569, -11.204], [2.015, 3.57, -11.204], [0.006, 13.91, -11.148], [4.019, 13.91, -11.148], [0.011, 7.003, -11.055], [4.024, 7.003, -11.055], [6.026, 10.414, -11.014], [2.013, 10.414, -11.014], [6.024, 3.504, -8.692], [2.011, 3.503, -8.692], [0.007, 13.882, -8.641], [4.02, 13.882, -8.641], [0.005, 6.946, -8.603], [4.019, 6.946, -8.603], [6.024, 10.424, -8.58], [2.011, 10.424, -8.58], [2.013, 1.171, -7.82], [6.026, 1.172, -7.82], [0.004, 4.628, -7.794], [4.017, 4.628, -7.794], [6.025, 8.102, -7.774], [2.011, 8.102, -7.774], [0.004, 11.583, -7.769], [4.017, 11.584, -7.769], [6.02, 8.11, -5.325], [2.007, 8.11, -5.325], [8.027, 11.585, -5.325], [6.02, 1.158, -5.325], [4.013, 11.585, -5.325], [2.007, 1.158, -5.325], [8.027, 4.634, -5.325], [4.013, 4.634, -5.325], [0.0, 9.268, -4.506], [4.013, 9.268, -4.506], [2.007, 12.744, -4.506], [0.0, 2.317, -4.506], [6.02, 12.744, -4.506], [4.013, 2.317, -4.506], [2.007, 5.793, -4.506], [6.02, 5.793, -4.506], [8.027, 9.268, -2.048], [4.013, 9.268, -2.048], [2.007, 12.744, -2.048], [8.027, 2.317, -2.048], [6.02, 12.744, -2.048], [4.013, 2.317, -2.048], [2.007, 5.793, -2.048], [6.02, 5.793, -2.048], [2.007, 10.427, -1.229], [6.02, 10.427, -1.229], [4.013, 13.902, -1.229], [2.007, 3.476, -1.229], [0.0, 13.902, -1.229], [6.02, 3.476, -1.229], [4.013, 6.951, -1.229], [0.0, 6.951, -1.229], [2.007, 10.427, 1.229], [6.02, 10.427, 1.229], [4.013, 13.902, 1.229], [2.007, 3.476, 1.229], [8.027, 13.902, 1.229], [6.02, 3.476, 1.229], [4.013, 6.951, 1.229], [8.027, 6.951, 1.229], [4.013, 11.585, 2.048], [0.0, 11.585, 2.048], [6.02, 1.158, 2.048], [4.013, 4.634, 2.048], [2.007, 1.158, 2.048], [0.0, 4.634, 2.048], [6.02, 8.11, 2.048], [2.007, 8.11, 2.048], [4.013, 11.585, 4.506], [8.027, 11.585, 4.506], [6.02, 1.158, 4.506], [4.013, 4.634, 4.506], [2.007, 1.158, 4.506], [8.027, 4.634, 4.506], [6.02, 8.11, 4.506], [2.007, 8.11, 4.506], [6.02, 12.744, 5.325], [2.007, 12.744, 5.325], [0.0, 2.317, 5.325], [6.02, 5.793, 5.325], [4.013, 2.317, 5.325], [2.007, 5.793, 5.325], [0.0, 9.268, 5.325], [4.013, 9.268, 5.325], [4.007, 2.319, 7.77], [-0.006, 2.319, 7.77], [2.002, 5.798, 7.774], [6.015, 5.798, 7.774], [-0.005, 9.273, 7.796], [4.008, 9.274, 7.796], [2.001, 12.728, 7.819], [6.014, 12.728, 7.819], [2.0, 3.477, 8.582], [6.013, 3.477, 8.583], [-0.005, 6.954, 8.603], [4.008, 6.954, 8.603], [4.007, 0.018, 8.636], [-0.006, 0.017, 8.636], [2.0, 10.397, 8.695], [6.014, 10.398, 8.695], [1.997, 3.485, 11.018], [6.01, 3.485, 11.019], [-0.007, 6.898, 11.056], [4.006, 6.898, 11.056], [4.003, -0.007, 11.143], [-0.01, -0.006, 11.144], [1.997, 10.332, 11.21], [6.01, 10.332, 11.21], [4.003, 11.566, 11.944], [-0.011, 11.566, 11.944], [8.016, 4.585, 11.92], [4.003, 4.585, 11.92], [1.995, 1.237, 12.021], [6.008, 1.237, 12.021], [2.0, 7.954, 12.066], [6.013, 7.954, 12.066], [8.004, 1.252, 13.775], [3.991, 1.253, 13.775], [3.992, 12.532, 14.466], [8.009, 4.477, 14.39], [3.995, 4.477, 14.39], [8.006, 12.532, 14.466], [6.001, 6.367, 14.439], [1.988, 6.367, 14.439], [8.009, 9.124, 14.613], [3.996, 9.124, 14.613], [6.0, 2.719, 14.927], [1.986, 2.719, 14.927], [6.001, 10.911, 15.267], [1.988, 10.911, 15.267], [5.994, 0.116, 15.743], [1.98, 0.116, 15.743], [8.005, 6.871, 16.269], [3.992, 6.87, 16.27], [8.001, 4.294, 17.14], [3.988, 4.294, 17.14], [8.003, 9.953, 17.22], [3.99, 9.953, 17.22], [5.994, 11.906, 17.654], [1.981, 11.906, 17.654], [8.001, 0.664, 17.519], [3.988, 0.664, 17.519], [5.996, 2.548, 17.818], [1.983, 2.548, 17.818], [5.996, 8.193, 17.677], [1.983, 8.193, 17.677], [5.993, 5.645, 18.505], [1.98, 5.645, 18.505], [8.002, 12.383, 19.375], [3.988, 12.383, 19.374], [8.001, 9.72, 19.941], [3.988, 9.72, 19.941], [8.002, 1.579, 20.049], [3.988, 1.579, 20.049], [5.994, 3.482, 20.326], [1.981, 3.482, 20.326], [8.0, 6.109, 20.305], [3.987, 6.109, 20.305], [5.996, 8.011, 20.587], [1.982, 8.011, 20.587], [5.994, 13.773, 20.698], [1.981, 13.773, 20.698], [5.992, 11.113, 21.265], [1.979, 11.113, 21.264], [8.001, 3.949, 22.127], [3.988, 3.949, 22.127], [7.999, 1.401, 22.958], [3.986, 1.401, 22.958], [7.998, 7.044, 22.811], [3.985, 7.044, 22.811], [5.99, 8.927, 23.12], [1.977, 8.927, 23.12], [8.0, 11.587, 22.984], [3.986, 11.587, 22.984], [5.993, 13.547, 23.42], [1.979, 13.547, 23.42], [5.993, 5.299, 23.491], [1.979, 5.299, 23.491]]}, "structure_relaxed_in_r2scan": {"lattice_angstrom": [[8.027, 0.0, 0.0], [0.0, 13.902, 0.0], [1.987, -4.303, 40.561]], "species": ["Pd", "Pd", "Pd", "Pd", "Pd", "Pd", "Sn", "Sn", "Sn", "Sn", "Sn", "Sn", "Sn", "Sn", "Pd", "Pd", "Pd", "Pd", "Ge", "Ge", "Ge", "Ge", "Ge", "Ge", "Ge", "Ge", "Ge", "Ge", "Ge", "Ge", "Ge", "Ge", "Ge", "Ge", "Ge", "Ge", "Ge", "Ge", "Ge", "Ge", "Ge", "Ge", "Ge", "Ge", "Ge", "Ge", "Ge", "Ge", "Ge", "Ge", "Ge", "Ge", "Ge", "Ge", "Ge", "Ge", "Ge", "Ge", "Ge", "Ge", "Ge", "Ge", "Ge", "Ge", "Ge", "Ge", "Ge", "Ge", "Ge", "Ge", "Ge", "Ge", "Ge", "Ge", "Ge", "Ge", "Ge", "Ge", "Ge", "Ge", "Ge", "Ge", "Ge", "Ge", "Ge", "Ge", "Ge", "Ge", "Ge", "Ge", "Ge", "Ge", "Ge", "Ge", "Ge", "Ge", "Ge", "Ge", "Ge", "Ge", "Ge", "Ge", "Ge", "Ge", "Ge", "Ge", "Ge", "Ge", "Ge", "Ge", "Ge", "Ge", "Ge", "Ge", "Ge", "Ge", "Ge", "Ge", "Ge", "Ge", "Ge", "Ge", "Ge", "Ge", "Ge", "Ge", "Ge", "Ge", "Ge", "Ge", "Ge", "Ge", "Ge", "Ge", "Ge", "Ge", "Ge", "Ge", "Ge", "Ge", "Ge", "Ge", "Ge", "Ge", "Ge", "Ge", "Pd", "Pd", "Sn", "Pd", "Pd", "Sn", "Sn", "Sn", "Sn", "Sn", "Sn", "Sn", "Pd", "Pd", "Pd", "Pd", "Pd", "Pd", "Sn", "Sn", "Pd", "Pd", "Sn", "Sn", "Sn", "Sn", "Pd", "Pd", "Sn", "Sn", "Pd", "Pd", "Pd", "Pd", "Sn", "Sn", "Pd", "Pd", "Sn", "Sn", "Sn", "Sn", "Pd", "Pd", "Sn", "Sn", "Pd", "Pd", "Pd", "Pd", "Sn", "Sn", "Pd", "Pd", "Sn", "Sn", "Sn", "Sn", "Pd", "Pd", "Sn", "Sn"], "cartesian_positions_angstrom": [[4.008, 7.014, -16.207], [-0.005, 7.014, -16.207], [2.003, 13.767, -15.689], [6.016, 13.767, -15.689], [2.002, 2.992, -15.276], [6.015, 2.992, -15.276], [6.016, 11.173, -14.884], [2.003, 11.173, -14.884], [8.021, 4.756, -14.534], [4.008, 4.756, -14.534], [6.015, 7.537, -14.391], [2.001, 7.537, -14.391], [-0.005, 1.411, -14.486], [4.008, 1.411, -14.486], [4.009, 9.408, -14.388], [-0.004, 9.408, -14.388], [4.01, 12.678, -13.682], [-0.003, 12.678, -13.682], [6.027, 5.975, -12.003], [2.013, 5.975, -12.003], [6.02, 12.689, -11.97], [2.007, 12.689, -11.97], [4.016, 9.306, -11.912], [0.003, 9.306, -11.912], [0.003, 2.384, -11.958], [4.016, 2.384, -11.958], [6.023, 3.596, -11.196], [2.01, 3.596, -11.196], [0.0, 13.955, -11.157], [4.014, 13.955, -11.157], [0.006, 7.031, -11.003], [4.019, 7.031, -11.003], [6.022, 10.412, -11.028], [2.009, 10.412, -11.028], [6.022, 3.512, -8.688], [2.008, 3.511, -8.688], [0.002, 13.86, -8.627], [4.015, 13.86, -8.627], [0.003, 6.945, -8.571], [4.016, 6.945, -8.571], [6.022, 10.421, -8.58], [2.008, 10.421, -8.58], [2.008, 1.175, -7.848], [6.021, 1.176, -7.848], [0.002, 4.626, -7.791], [4.015, 4.626, -7.791], [6.022, 8.104, -7.77], [2.009, 8.104, -7.77], [0.002, 11.57, -7.774], [4.015, 11.57, -7.774], [6.02, 8.11, -5.325], [2.007, 8.11, -5.325], [8.027, 11.585, -5.325], [6.02, 1.158, -5.325], [4.013, 11.585, -5.325], [2.007, 1.158, -5.325], [8.027, 4.634, -5.325], [4.013, 4.634, -5.325], [0.0, 9.268, -4.506], [4.013, 9.268, -4.506], [2.007, 12.744, -4.506], [0.0, 2.317, -4.506], [6.02, 12.744, -4.506], [4.013, 2.317, -4.506], [2.007, 5.793, -4.506], [6.02, 5.793, -4.506], [8.027, 9.268, -2.048], [4.013, 9.268, -2.048], [2.007, 12.744, -2.048], [8.027, 2.317, -2.048], [6.02, 12.744, -2.048], [4.013, 2.317, -2.048], [2.007, 5.793, -2.048], [6.02, 5.793, -2.048], [2.007, 10.427, -1.229], [6.02, 10.427, -1.229], [4.013, 13.902, -1.229], [2.007, 3.476, -1.229], [0.0, 13.902, -1.229], [6.02, 3.476, -1.229], [4.013, 6.951, -1.229], [0.0, 6.951, -1.229], [2.007, 10.427, 1.229], [6.02, 10.427, 1.229], [4.013, 13.902, 1.229], [2.007, 3.476, 1.229], [8.027, 13.902, 1.229], [6.02, 3.476, 1.229], [4.013, 6.951, 1.229], [8.027, 6.951, 1.229], [4.013, 11.585, 2.048], [0.0, 11.585, 2.048], [6.02, 1.158, 2.048], [4.013, 4.634, 2.048], [2.007, 1.158, 2.048], [0.0, 4.634, 2.048], [6.02, 8.11, 2.048], [2.007, 8.11, 2.048], [4.013, 11.585, 4.506], [8.027, 11.585, 4.506], [6.02, 1.158, 4.506], [4.013, 4.634, 4.506], [2.007, 1.158, 4.506], [8.027, 4.634, 4.506], [6.02, 8.11, 4.506], [2.007, 8.11, 4.506], [6.02, 12.744, 5.325], [2.007, 12.744, 5.325], [0.0, 2.317, 5.325], [6.02, 5.793, 5.325], [4.013, 2.317, 5.325], [2.007, 5.793, 5.325], [0.0, 9.268, 5.325], [4.013, 9.268, 5.325], [4.008, 2.334, 7.777], [-0.005, 2.334, 7.777], [2.002, 5.8, 7.772], [6.015, 5.8, 7.772], [-0.005, 9.277, 7.793], [4.008, 9.278, 7.793], [2.002, 12.728, 7.851], [6.015, 12.728, 7.851], [2.001, 3.483, 8.585], [6.014, 3.483, 8.585], [-0.006, 6.959, 8.576], [4.007, 6.959, 8.576], [4.008, 0.044, 8.632], [-0.006, 0.044, 8.632], [2.001, 10.392, 8.694], [6.014, 10.392, 8.694], [1.996, 3.495, 11.036], [6.009, 3.495, 11.036], [-0.009, 6.875, 11.011], [4.004, 6.875, 11.011], [4.001, -0.048, 11.168], [-0.012, -0.048, 11.168], [1.997, 10.311, 11.205], [6.01, 10.311, 11.205], [4.003, 11.523, 11.971], [-0.01, 11.523, 11.971], [8.015, 4.6, 11.923], [4.002, 4.6, 11.923], [1.994, 1.219, 11.979], [6.007, 1.219, 11.979], [1.998, 7.932, 12.009], [6.011, 7.932, 12.009], [8.008, 1.232, 13.694], [3.995, 1.232, 13.694], [3.993, 12.502, 14.501], [8.009, 4.504, 14.403], [3.996, 4.504, 14.403], [8.006, 12.502, 14.501], [6.002, 6.378, 14.402], [1.989, 6.378, 14.402], [8.006, 9.16, 14.555], [3.993, 9.16, 14.555], [6.002, 2.737, 14.902], [1.988, 2.737, 14.902], [6.0, 10.923, 15.299], [1.987, 10.923, 15.299], [5.999, 0.145, 15.71], [1.986, 0.145, 15.71], [8.007, 6.896, 16.223], [3.994, 6.896, 16.223], [8.005, 4.342, 17.145], [3.991, 4.342, 17.145], [8.006, 9.961, 17.204], [3.993, 9.961, 17.204], [5.997, 11.924, 17.662], [1.984, 11.924, 17.662], [8.005, 0.678, 17.514], [3.991, 0.678, 17.514], [5.997, 2.563, 17.757], [1.984, 2.563, 17.757], [6.0, 8.19, 17.623], [1.986, 8.19, 17.623], [5.997, 5.646, 18.523], [1.984, 5.646, 18.523], [8.003, 12.407, 19.361], [3.99, 12.407, 19.361], [8.003, 9.734, 19.903], [3.99, 9.734, 19.903], [8.003, 1.563, 20.05], [3.99, 1.563, 20.05], [5.996, 3.471, 20.29], [1.983, 3.471, 20.29], [8.003, 6.127, 20.301], [3.99, 6.127, 20.301], [5.996, 8.036, 20.541], [1.983, 8.035, 20.541], [5.996, 13.768, 20.688], [1.983, 13.768, 20.688], [5.996, 11.095, 21.229], [1.982, 11.095, 21.229], [8.002, 3.951, 22.07], [3.989, 3.951, 22.07], [8.002, 1.408, 22.968], [3.989, 1.408, 22.968], [8.003, 7.041, 22.83], [3.99, 7.041, 22.83], [5.996, 8.926, 23.075], [1.983, 8.926, 23.075], [8.002, 11.582, 22.926], [3.989, 11.582, 22.926], [5.995, 13.542, 23.385], [1.982, 13.542, 23.385], [5.996, 5.264, 23.436], [1.983, 5.264, 23.436]]}}, {"contact_face": "(111)", "contact_strains_percent": [6.4, -0.8], "area_angstrom2": 111.6, "formula": "Ge127Pd37Sn40", "electron_barrier_eV": 0.71, "hole_barrier_eV": -0.06, "interface_energy_J_per_m2": 0.75, "k_mesh": [4, 2, 1], "largest_force_eV_per_angstrom": 0.103, "relaxation_settled": true, "thickest_mixed_layer_angstrom": 0.0, "contact_atoms": 77, "contact_atoms_over_3.6_angstrom_from_the_semiconductors": 53, "structure_from_the_learned_potential": {"lattice_angstrom": [[-8.027, 0.0, 0.0], [4.013, -13.902, 0.0], [3.09, -4.358, 40.499]], "species": ["Sn", "Sn", "Sn", "Pd", "Sn", "Pd", "Pd", "Pd", "Pd", "Pd", "Sn", "Sn", "Pd", "Pd", "Sn", "Pd", "Sn", "Sn", "Sn", "Pd", "Sn", "Sn", "Ge", "Ge", "Ge", "Ge", "Ge", "Ge", "Ge", "Ge", "Ge", "Ge", "Ge", "Ge", "Ge", "Ge", "Ge", "Ge", "Ge", "Ge", "Ge", "Ge", "Ge", "Ge", "Ge", "Ge", "Ge", "Ge", "Ge", "Ge", "Ge", "Ge", "Ge", "Ge", "Ge", "Ge", "Ge", "Ge", "Ge", "Ge", "Ge", "Ge", "Ge", "Ge", "Ge", "Ge", "Ge", "Ge", "Ge", "Ge", "Ge", "Ge", "Ge", "Ge", "Ge", "Ge", "Ge", "Ge", "Ge", "Ge", "Ge", "Ge", "Ge", "Ge", "Ge", "Ge", "Ge", "Ge", "Ge", "Ge", "Ge", "Ge", "Ge", "Ge", "Ge", "Ge", "Ge", "Ge", "Ge", "Ge", "Ge", "Ge", "Ge", "Ge", "Ge", "Ge", "Ge", "Ge", "Ge", "Ge", "Ge", "Ge", "Ge", "Ge", "Ge", "Ge", "Ge", "Ge", "Ge", "Ge", "Ge", "Ge", "Ge", "Ge", "Ge", "Ge", "Ge", "Ge", "Ge", "Ge", "Ge", "Ge", "Ge", "Ge", "Ge", "Ge", "Ge", "Ge", "Ge", "Ge", "Ge", "Ge", "Ge", "Ge", "Ge", "Ge", "Ge", "Ge", "Ge", "Pd", "Sn", "Sn", "Sn", "Sn", "Sn", "Pd", "Sn", "Pd", "Sn", "Sn", "Pd", "Pd", "Pd", "Pd", "Pd", "Pd", "Pd", "Pd", "Sn", "Sn", "Sn", "Sn", "Pd", "Pd", "Sn", "Sn", "Sn", "Sn", "Pd", "Pd", "Pd", "Pd", "Sn", "Sn", "Pd", "Pd", "Sn", "Sn", "Sn", "Sn", "Pd", "Pd", "Sn", "Sn", "Pd", "Pd", "Pd", "Pd", "Sn", "Sn", "Pd", "Pd", "Sn", "Sn"], "cartesian_positions_angstrom": [[-2.945, -9.196, -17.35], [-0.897, -2.234, -17.334], [1.057, -8.732, -17.136], [-2.546, -0.16, -17.345], [-4.953, -1.723, -17.09], [-4.734, -7.168, -17.312], [1.029, -11.364, -16.041], [-5.382, -4.366, -16.044], [-1.029, -4.555, -15.898], [-2.606, -11.47, -15.904], [-0.664, -7.022, -14.892], [-7.302, -0.038, -14.983], [-2.796, -8.636, -14.582], [-1.4, -1.697, -14.624], [0.641, -13.773, -14.745], [1.485, -8.678, -14.484], [-4.731, -6.694, -14.644], [-3.281, -3.71, -14.416], [-4.715, -10.708, -14.414], [-5.305, -1.745, -14.414], [-0.692, -10.455, -14.262], [0.718, -3.544, -14.243], [-2.171, -8.17, -12.128], [-1.853, -1.216, -12.146], [1.892, -8.169, -12.051], [-5.868, -1.226, -12.032], [-3.889, -4.635, -11.91], [-4.14, -11.589, -11.902], [-0.11, -11.549, -11.859], [0.138, -4.598, -11.844], [-0.098, -6.988, -11.214], [-7.932, -0.048, -11.195], [-3.895, -0.032, -11.185], [-4.096, -6.988, -11.152], [-2.134, -10.417, -11.03], [-1.897, -3.456, -11.037], [1.912, -10.423, -11.001], [-5.881, -3.474, -10.977], [-0.04, -6.96, -8.701], [-7.987, -0.008, -8.692], [-3.966, 0.001, -8.684], [-4.038, -6.958, -8.663], [-1.958, -3.465, -8.586], [-2.058, -10.423, -8.581], [1.965, -10.426, -8.562], [-5.955, -3.481, -8.544], [-1.979, -12.758, -7.805], [-6.045, -5.818, -7.797], [-2.022, -5.799, -7.8], [2.04, -12.76, -7.795], [-0.044, -9.256, -7.783], [0.049, -2.306, -7.782], [-4.052, -9.257, -7.772], [-3.96, -2.295, -7.772], [0.0, -2.317, -5.325], [2.007, -12.744, -5.325], [0.0, -9.268, -5.325], [-4.013, -2.317, -5.325], [-2.007, -12.744, -5.325], [-4.013, -9.268, -5.325], [-6.02, -5.793, -5.325], [-2.007, -5.793, -5.325], [-6.02, -1.158, -4.506], [-4.013, -11.585, -4.506], [2.007, -8.11, -4.506], [-2.007, -1.158, -4.506], [0.0, -11.585, -4.506], [-2.007, -8.11, -4.506], [-4.013, -4.634, -4.506], [0.0, -4.634, -4.506], [-6.02, -1.158, -2.048], [-4.013, -11.585, -2.048], [2.007, -8.11, -2.048], [-2.007, -1.158, -2.048], [0.0, -11.585, -2.048], [-2.007, -8.11, -2.048], [-4.013, -4.634, -2.048], [0.0, -4.634, -2.048], [-4.013, 0.0, -1.229], [-2.007, -10.427, -1.229], [-4.013, -6.951, -1.229], [0.0, 0.0, -1.229], [2.007, -10.427, -1.229], [0.0, -6.951, -1.229], [-2.007, -3.476, -1.229], [-6.02, -3.476, -1.229], [-4.013, 0.0, 1.229], [-2.007, -10.427, 1.229], [-4.013, -6.951, 1.229], [0.0, 0.0, 1.229], [2.007, -10.427, 1.229], [0.0, -6.951, 1.229], [-2.007, -3.476, 1.229], [-6.02, -3.476, 1.229], [2.007, -12.744, 2.048], [0.0, -9.268, 2.048], [-2.007, -5.793, 2.048], [-2.007, -12.744, 2.048], [-4.013, -9.268, 2.048], [-6.02, -5.793, 2.048], [0.0, -2.317, 2.048], [-4.013, -2.317, 2.048], [2.007, -12.744, 4.506], [0.0, -9.268, 4.506], [-2.007, -5.793, 4.506], [-2.007, -12.744, 4.506], [-4.013, -9.268, 4.506], [-6.02, -5.793, 4.506], [0.0, -2.317, 4.506], [-4.013, -2.317, 4.506], [-4.013, -11.585, 5.325], [2.007, -8.11, 5.325], [0.0, -4.634, 5.325], [0.0, -11.585, 5.325], [-2.007, -8.11, 5.325], [-4.013, -4.634, 5.325], [-6.02, -1.158, 5.325], [-2.007, -1.158, 5.325], [-2.006, -1.187, 7.762], [-6.014, -1.132, 7.752], [-0.005, -4.659, 7.797], [-4.01, -4.674, 7.797], [-4.046, -11.548, 7.783], [-2.025, -8.124, 7.794], [0.003, -11.528, 7.817], [2.009, -8.121, 7.82], [-4.028, -13.885, 8.525], [-6.012, -3.451, 8.545], [0.021, -13.877, 8.527], [-2.013, -3.499, 8.637], [-0.02, -6.983, 8.661], [-2.05, -10.423, 8.675], [-4.008, -6.987, 8.696], [2.014, -10.409, 8.767], [-4.007, -13.914, 10.951], [-3.968, 0.011, 10.947], [-5.992, -3.395, 10.989], [-2.026, -3.51, 11.133], [-0.032, -7.024, 11.171], [-2.193, -10.422, 11.167], [-4.056, -7.16, 11.213], [2.182, -10.393, 11.33], [0.007, -2.293, 11.818], [-6.018, -5.728, 11.7], [-2.07, -5.864, 12.019], [-1.985, -12.829, 11.847], [-3.999, -2.241, 11.914], [2.037, -12.848, 11.986], [-0.069, -9.426, 12.015], [-3.976, -9.262, 12.553], [0.201, -11.696, 14.132], [-3.824, -11.349, 14.281], [-1.733, -8.823, 14.257], [0.246, -1.507, 14.372], [-5.767, -5.212, 14.258], [-1.994, -13.321, 14.286], [-1.771, -4.259, 14.405], [-0.21, -6.521, 14.293], [2.365, -8.249, 14.587], [-3.876, -1.25, 14.497], [2.358, -13.421, 14.476], [-3.271, -6.605, 14.394], [-4.075, -3.756, 15.754], [0.543, -3.896, 15.868], [2.011, -10.67, 15.824], [-1.56, -10.922, 16.043], [-0.136, -1.168, 17.057], [-1.978, -8.115, 16.959], [-1.818, -13.534, 16.926], [0.257, -6.546, 16.873], [-1.775, -3.351, 17.391], [-3.78, -10.246, 17.401], [-3.494, -1.265, 17.357], [-5.526, -8.207, 17.44], [2.188, -12.986, 17.2], [-5.806, -2.752, 17.604], [0.222, -9.744, 17.637], [-3.763, -6.123, 17.068], [-6.025, -5.362, 18.495], [-0.129, -12.344, 18.593], [-3.552, -12.602, 18.846], [-1.495, -5.671, 18.813], [0.164, -1.285, 19.769], [-1.872, -8.225, 19.736], [-2.119, -2.836, 20.044], [-4.185, -9.736, 20.024], [-3.842, -0.754, 20.028], [2.131, -7.642, 20.087], [-3.799, -5.024, 20.141], [2.167, -11.922, 20.229], [-5.531, -2.939, 20.3], [0.449, -9.85, 20.323], [0.225, -4.478, 20.468], [-1.861, -11.358, 20.502], [-0.181, -7.022, 21.457], [-6.12, -0.059, 21.409], [-1.59, -0.312, 21.68], [-3.579, -7.268, 21.708], [-1.742, -2.874, 22.736], [-4.025, -9.817, 22.746], [-4.061, -4.398, 22.75], [1.76, -11.39, 22.894], [-5.768, -2.333, 22.936], [-0.046, -9.315, 22.952]]}, "structure_relaxed_in_r2scan": {"lattice_angstrom": [[-8.027, 0.0, 0.0], [4.013, -13.902, 0.0], [3.16, -4.387, 40.453]], "species": ["Sn", "Sn", "Sn", "Pd", "Sn", "Pd", "Pd", "Pd", "Pd", "Pd", "Sn", "Sn", "Pd", "Pd", "Sn", "Pd", "Sn", "Sn", "Sn", "Pd", "Sn", "Sn", "Ge", "Ge", "Ge", "Ge", "Ge", "Ge", "Ge", "Ge", "Ge", "Ge", "Ge", "Ge", "Ge", "Ge", "Ge", "Ge", "Ge", "Ge", "Ge", "Ge", "Ge", "Ge", "Ge", "Ge", "Ge", "Ge", "Ge", "Ge", "Ge", "Ge", "Ge", "Ge", "Ge", "Ge", "Ge", "Ge", "Ge", "Ge", "Ge", "Ge", "Ge", "Ge", "Ge", "Ge", "Ge", "Ge", "Ge", "Ge", "Ge", "Ge", "Ge", "Ge", "Ge", "Ge", "Ge", "Ge", "Ge", "Ge", "Ge", "Ge", "Ge", "Ge", "Ge", "Ge", "Ge", "Ge", "Ge", "Ge", "Ge", "Ge", "Ge", "Ge", "Ge", "Ge", "Ge", "Ge", "Ge", "Ge", "Ge", "Ge", "Ge", "Ge", "Ge", "Ge", "Ge", "Ge", "Ge", "Ge", "Ge", "Ge", "Ge", "Ge", "Ge", "Ge", "Ge", "Ge", "Ge", "Ge", "Ge", "Ge", "Ge", "Ge", "Ge", "Ge", "Ge", "Ge", "Ge", "Ge", "Ge", "Ge", "Ge", "Ge", "Ge", "Ge", "Ge", "Ge", "Ge", "Ge", "Ge", "Ge", "Ge", "Ge", "Ge", "Ge", "Ge", "Ge", "Ge", "Pd", "Sn", "Sn", "Sn", "Sn", "Sn", "Pd", "Sn", "Pd", "Sn", "Sn", "Pd", "Pd", "Pd", "Pd", "Pd", "Pd", "Pd", "Pd", "Sn", "Sn", "Sn", "Sn", "Pd", "Pd", "Sn", "Sn", "Sn", "Sn", "Pd", "Pd", "Pd", "Pd", "Sn", "Sn", "Pd", "Pd", "Sn", "Sn", "Sn", "Sn", "Pd", "Pd", "Sn", "Sn", "Pd", "Pd", "Pd", "Pd", "Sn", "Sn", "Pd", "Pd", "Sn", "Sn"], "cartesian_positions_angstrom": [[-2.985, -9.175, -17.329], [-0.943, -2.222, -17.293], [1.026, -8.86, -17.182], [-2.588, -0.13, -17.357], [-4.978, -1.688, -17.089], [-4.868, -7.197, -17.236], [1.108, -11.41, -15.94], [-5.312, -4.332, -16.055], [-1.073, -4.564, -15.877], [-2.683, -11.466, -15.886], [-0.628, -7.03, -14.874], [-7.259, -0.045, -14.94], [-2.792, -8.617, -14.582], [-1.363, -1.704, -14.587], [0.651, -13.811, -14.712], [1.513, -8.705, -14.522], [-4.764, -6.667, -14.589], [-3.266, -3.703, -14.371], [-4.718, -10.702, -14.343], [-5.306, -1.784, -14.411], [-0.714, -10.519, -14.263], [0.742, -3.621, -14.233], [-2.161, -8.168, -12.124], [-1.864, -1.219, -12.121], [1.896, -8.186, -12.057], [-5.865, -1.25, -12.02], [-3.868, -4.639, -11.863], [-4.159, -11.585, -11.855], [-0.135, -11.56, -11.832], [0.161, -4.599, -11.808], [-0.09, -6.991, -11.222], [-7.93, -0.054, -11.197], [-3.904, -0.038, -11.172], [-4.098, -6.998, -11.147], [-2.143, -10.408, -11.015], [-1.881, -3.456, -11.019], [1.89, -10.423, -10.985], [-5.869, -3.476, -10.948], [-0.041, -6.96, -8.7], [-7.986, -0.008, -8.687], [-3.967, 0.002, -8.672], [-4.041, -6.954, -8.654], [-1.956, -3.466, -8.568], [-2.067, -10.422, -8.566], [1.956, -10.425, -8.548], [-5.949, -3.487, -8.523], [-1.981, -12.758, -7.812], [-6.048, -5.819, -7.799], [-2.022, -5.801, -7.807], [2.04, -12.759, -7.801], [-0.05, -9.251, -7.784], [0.051, -2.304, -7.785], [-4.059, -9.252, -7.773], [-3.958, -2.292, -7.769], [0.0, -2.317, -5.325], [2.007, -12.744, -5.325], [0.0, -9.268, -5.325], [-4.013, -2.317, -5.325], [-2.007, -12.744, -5.325], [-4.013, -9.268, -5.325], [-6.02, -5.793, -5.325], [-2.007, -5.793, -5.325], [-6.02, -1.158, -4.506], [-4.013, -11.585, -4.506], [2.007, -8.11, -4.506], [-2.007, -1.158, -4.506], [0.0, -11.585, -4.506], [-2.007, -8.11, -4.506], [-4.013, -4.634, -4.506], [0.0, -4.634, -4.506], [-6.02, -1.158, -2.048], [-4.013, -11.585, -2.048], [2.007, -8.11, -2.048], [-2.007, -1.158, -2.048], [0.0, -11.585, -2.048], [-2.007, -8.11, -2.048], [-4.013, -4.634, -2.048], [0.0, -4.634, -2.048], [-4.013, 0.0, -1.229], [-2.007, -10.427, -1.229], [-4.013, -6.951, -1.229], [0.0, 0.0, -1.229], [2.007, -10.427, -1.229], [0.0, -6.951, -1.229], [-2.007, -3.476, -1.229], [-6.02, -3.476, -1.229], [-4.013, 0.0, 1.229], [-2.007, -10.427, 1.229], [-4.013, -6.951, 1.229], [0.0, 0.0, 1.229], [2.007, -10.427, 1.229], [0.0, -6.951, 1.229], [-2.007, -3.476, 1.229], [-6.02, -3.476, 1.229], [2.007, -12.744, 2.048], [0.0, -9.268, 2.048], [-2.007, -5.793, 2.048], [-2.007, -12.744, 2.048], [-4.013, -9.268, 2.048], [-6.02, -5.793, 2.048], [0.0, -2.317, 2.048], [-4.013, -2.317, 2.048], [2.007, -12.744, 4.506], [0.0, -9.268, 4.506], [-2.007, -5.793, 4.506], [-2.007, -12.744, 4.506], [-4.013, -9.268, 4.506], [-6.02, -5.793, 4.506], [0.0, -2.317, 4.506], [-4.013, -2.317, 4.506], [-4.013, -11.585, 5.325], [2.007, -8.11, 5.325], [0.0, -4.634, 5.325], [0.0, -11.585, 5.325], [-2.007, -8.11, 5.325], [-4.013, -4.634, 5.325], [-6.02, -1.158, 5.325], [-2.007, -1.158, 5.325], [-2.0, -1.177, 7.764], [-6.008, -1.134, 7.749], [-0.0, -4.65, 7.805], [-4.009, -4.658, 7.808], [-4.049, -11.55, 7.78], [-2.026, -8.114, 7.789], [-0.0, -11.527, 7.821], [2.009, -8.126, 7.825], [-4.016, -13.88, 8.511], [-6.009, -3.442, 8.554], [0.025, -13.871, 8.511], [-2.006, -3.487, 8.634], [-0.017, -6.977, 8.641], [-2.058, -10.417, 8.655], [-4.012, -6.976, 8.684], [2.009, -10.416, 8.768], [-3.986, -13.888, 10.924], [-3.965, 0.038, 10.922], [-5.983, -3.403, 11.003], [-2.002, -3.475, 11.142], [-0.028, -7.016, 11.14], [-2.2, -10.425, 11.137], [-4.04, -7.162, 11.186], [2.179, -10.413, 11.333], [0.038, -2.262, 11.82], [-6.003, -5.749, 11.705], [-2.056, -5.859, 12.002], [-1.969, -12.814, 11.846], [-3.992, -2.218, 11.869], [2.056, -12.875, 11.988], [-0.08, -9.422, 11.958], [-3.972, -9.277, 12.54], [0.169, -11.54, 14.174], [-3.835, -11.385, 14.258], [-1.776, -8.818, 14.261], [0.22, -1.396, 14.367], [-5.85, -5.242, 14.278], [-1.928, -13.269, 14.288], [-1.84, -4.261, 14.4], [-0.302, -6.502, 14.323], [2.449, -8.255, 14.622], [-3.925, -1.286, 14.417], [2.241, -13.388, 14.472], [-3.3, -6.599, 14.369], [-4.119, -3.795, 15.783], [0.44, -3.881, 15.874], [2.087, -10.662, 15.811], [-1.698, -10.923, 16.05], [-0.109, -1.2, 17.068], [-1.91, -8.146, 16.971], [-1.871, -13.496, 16.935], [0.242, -6.511, 16.899], [-1.844, -3.298, 17.403], [-3.813, -10.186, 17.447], [-3.606, -1.211, 17.188], [-5.652, -8.228, 17.444], [2.173, -12.998, 17.192], [-5.854, -2.748, 17.596], [0.196, -9.842, 17.577], [-3.761, -6.208, 17.031], [-5.932, -5.358, 18.454], [-0.122, -12.397, 18.637], [-3.615, -12.598, 18.852], [-1.584, -5.662, 18.786], [0.207, -1.259, 19.788], [-1.85, -8.201, 19.745], [-1.946, -2.903, 20.088], [-4.118, -9.722, 20.068], [-3.785, -0.888, 19.913], [2.168, -7.644, 20.076], [-3.804, -4.967, 20.153], [2.143, -11.857, 20.209], [-5.624, -2.946, 20.302], [0.391, -9.804, 20.271], [0.257, -4.596, 20.413], [-1.869, -11.361, 20.504], [-0.1, -7.073, 21.493], [-5.961, -0.05, 21.321], [-1.659, -0.292, 21.576], [-3.602, -7.242, 21.69], [-1.677, -2.81, 22.788], [-3.969, -9.808, 22.774], [-3.972, -4.401, 22.755], [1.865, -11.448, 22.907], [-5.706, -2.331, 22.906], [0.007, -9.425, 22.922]]}}, {"contact_face": "(111)", "contact_strains_percent": [-1.8, -5.9], "area_angstrom2": 97.6, "formula": "Ge112Pd36Sn40", "electron_barrier_eV": 0.76, "hole_barrier_eV": -0.11, "interface_energy_J_per_m2": 0.65, "k_mesh": [4, 2, 1], "largest_force_eV_per_angstrom": 0.046, "relaxation_settled": true, "thickest_mixed_layer_angstrom": 0.0, "contact_atoms": 76, "contact_atoms_over_3.6_angstrom_from_the_semiconductors": 60, "structure_from_the_learned_potential": {"lattice_angstrom": [[0.0, 6.951, 0.0], [-14.047, -3.476, 0.0], [4.499, -0.968, 41.885]], "species": ["Sn", "Sn", "Pd", "Pd", "Pd", "Pd", "Sn", "Sn", "Pd", "Sn", "Sn", "Pd", "Pd", "Pd", "Sn", "Sn", "Sn", "Sn", "Ge", "Ge", "Ge", "Ge", "Ge", "Ge", "Ge", "Ge", "Ge", "Ge", "Ge", "Ge", "Ge", "Ge", "Ge", "Ge", "Ge", "Ge", "Ge", "Ge", "Ge", "Ge", "Ge", "Ge", "Ge", "Ge", "Ge", "Ge", "Ge", "Ge", "Ge", "Ge", "Ge", "Ge", "Ge", "Ge", "Ge", "Ge", "Ge", "Ge", "Ge", "Ge", "Ge", "Ge", "Ge", "Ge", "Ge", "Ge", "Ge", "Ge", "Ge", "Ge", "Ge", "Ge", "Ge", "Ge", "Ge", "Ge", "Ge", "Ge", "Ge", "Ge", "Ge", "Ge", "Ge", "Ge", "Ge", "Ge", "Ge", "Ge", "Ge", "Ge", "Ge", "Ge", "Ge", "Ge", "Ge", "Ge", "Ge", "Ge", "Ge", "Ge", "Ge", "Ge", "Ge", "Ge", "Ge", "Ge", "Ge", "Ge", "Ge", "Ge", "Ge", "Ge", "Ge", "Ge", "Ge", "Ge", "Ge", "Ge", "Ge", "Ge", "Ge", "Ge", "Ge", "Ge", "Ge", "Ge", "Ge", "Ge", "Ge", "Ge", "Sn", "Sn", "Sn", "Sn", "Pd", "Pd", "Pd", "Sn", "Sn", "Pd", "Sn", "Sn", "Pd", "Pd", "Pd", "Pd", "Sn", "Sn", "Pd", "Pd", "Sn", "Sn", "Sn", "Sn", "Pd", "Pd", "Sn", "Sn", "Pd", "Pd", "Pd", "Pd", "Sn", "Sn", "Pd", "Pd", "Sn", "Sn", "Sn", "Sn", "Pd", "Pd", "Sn", "Sn", "Pd", "Pd", "Pd", "Pd", "Sn", "Sn", "Pd", "Pd", "Sn", "Sn", "Sn", "Sn", "Pd", "Pd"], "cartesian_positions_angstrom": [[-3.695, 1.22, -17.32], [-10.717, -0.711, -17.194], [-10.319, 3.66, -16.144], [-3.403, 5.64, -16.31], [-6.253, 4.622, -16.325], [-13.422, 2.818, -16.1], [-6.061, 2.17, -15.314], [-12.831, 0.422, -15.142], [-7.67, 0.034, -15.326], [-2.269, 3.471, -15.179], [-9.563, 1.626, -14.548], [-0.305, 1.808, -14.504], [-3.627, 1.326, -14.532], [-10.457, -0.889, -14.478], [-1.598, 6.395, -14.406], [-8.27, 4.494, -14.44], [-5.273, -0.814, -14.386], [-12.064, 3.893, -14.115], [-3.956, 2.165, -12.16], [-8.147, 2.394, -12.094], [-0.042, 2.264, -12.045], [-10.055, -1.118, -12.009], [-1.944, 5.752, -11.817], [-12.03, 2.434, -11.839], [-5.94, -1.187, -11.842], [-8.019, 0.042, -11.174], [-12.082, 0.023, -11.171], [-5.988, 3.369, -11.247], [-2.032, 3.396, -11.144], [-3.954, -0.021, -10.99], [-10.026, 3.558, -10.982], [-14.045, -3.443, -10.95], [-8.023, 0.006, -8.678], [-12.055, 0.026, -8.673], [-6.003, 3.439, -8.72], [-2.013, 3.46, -8.662], [-4.003, -0.008, -8.553], [-10.01, 3.499, -8.55], [-14.042, 3.488, -8.526], [-7.978, 4.64, -7.804], [-10.034, 1.155, -7.8], [-4.018, 4.606, -7.8], [-6.028, 1.155, -7.794], [-0.012, 4.626, -7.786], [-12.027, -2.283, -7.775], [-2.008, 1.17, -7.76], [-8.027, 4.634, -5.325], [-4.013, 4.634, -5.325], [-6.02, 1.158, -5.325], [0.0, 4.634, -5.325], [-2.007, 1.158, -5.325], [-10.033, 1.158, -5.325], [-12.04, -2.317, -5.325], [-6.02, -1.158, -4.506], [-2.007, 5.793, -4.506], [-4.013, 2.317, -4.506], [-12.04, 2.317, -4.506], [0.0, 2.317, -4.506], [-8.027, 2.317, -4.506], [-10.033, -1.158, -4.506], [-6.02, -1.158, -2.048], [-2.007, 5.793, -2.048], [-4.013, 2.317, -2.048], [-12.04, 2.317, -2.048], [0.0, 2.317, -2.048], [-8.027, 2.317, -2.048], [-10.033, -1.158, -2.048], [-4.013, 0.0, -1.229], [0.0, 6.951, -1.229], [-2.007, 3.476, -1.229], [-10.033, 3.476, -1.229], [-12.04, 0.0, -1.229], [-6.02, 3.476, -1.229], [-8.027, 0.0, -1.229], [-4.013, 0.0, 1.229], [0.0, 6.951, 1.229], [-2.007, 3.476, 1.229], [-10.033, 3.476, 1.229], [-12.04, 0.0, 1.229], [-6.02, 3.476, 1.229], [-8.027, 0.0, 1.229], [-2.007, 1.158, 2.048], [-12.04, -2.317, 2.048], [0.0, 4.634, 2.048], [-8.027, 4.634, 2.048], [-10.033, 1.158, 2.048], [-4.013, 4.634, 2.048], [-6.02, 1.158, 2.048], [-2.007, 1.158, 4.506], [-12.04, -2.317, 4.506], [0.0, 4.634, 4.506], [-8.027, 4.634, 4.506], [-10.033, 1.158, 4.506], [-4.013, 4.634, 4.506], [-6.02, 1.158, 4.506], [0.0, 2.317, 5.325], [-10.033, -1.158, 5.325], [-12.04, 2.317, 5.325], [-6.02, -1.158, 5.325], [-8.027, 2.317, 5.325], [-2.007, 5.793, 5.325], [-4.013, 2.317, 5.325], [-6.018, -1.169, 7.759], [-10.046, -1.192, 7.774], [-8.014, 2.326, 7.785], [-1.997, 5.797, 7.794], [-4.008, 2.346, 7.8], [-12.039, 2.32, 7.8], [-0.048, 2.309, 7.804], [-8.031, -0.012, 8.528], [-12.064, -0.023, 8.551], [-4.024, 0.009, 8.555], [-6.013, 3.492, 8.662], [-2.022, 3.513, 8.72], [-10.018, 3.451, 8.675], [-14.05, 3.468, 8.683], [-8.03, -0.031, 10.949], [-12.047, -0.086, 10.979], [-4.074, 0.024, 10.99], [-5.994, 3.56, 11.142], [-2.04, 3.583, 11.246], [-9.99, 3.453, 11.17], [-14.054, 3.43, 11.179], [-2.087, 1.187, 11.838], [-10.047, 1.042, 11.831], [-6.086, 1.203, 11.813], [-12.017, -2.36, 12.005], [-13.925, 1.071, 12.098], [-7.985, 4.688, 12.043], [-4.071, 4.79, 12.16], [-10.006, -0.403, 14.106], [-2.751, 0.828, 14.383], [-13.804, -1.001, 14.436], [-6.427, 0.558, 14.4], [-11.615, -2.569, 14.472], [-4.396, 5.637, 14.533], [-7.726, -1.8, 14.497], [-12.506, 1.868, 14.55], [-5.758, 3.493, 15.177], [-0.357, -0.02, 15.322], [-9.244, 3.063, 15.158], [-1.969, 4.794, 15.33], [-8.648, 0.66, 16.097], [-1.767, 2.337, 16.325], [-4.622, 1.319, 16.297], [-11.754, -0.172, 16.135], [-11.358, -2.75, 17.194], [-4.33, -1.211, 17.323], [-12.947, 2.089, 17.591], [-5.961, 3.714, 17.883], [-1.022, 0.232, 17.858], [-7.985, -1.565, 17.444], [-13.774, -0.408, 17.973], [-6.803, 1.226, 18.054], [-1.852, 4.674, 18.141], [-8.856, 2.956, 18.067], [-3.519, 2.636, 18.402], [-10.487, 0.922, 18.219], [-3.232, 0.151, 19.357], [-10.136, -1.535, 19.22], [-12.983, -2.525, 19.446], [-6.003, -0.822, 19.556], [-12.661, 1.928, 20.351], [-5.695, 3.634, 20.549], [-0.316, 3.421, 20.687], [-7.357, 1.638, 20.798], [-2.378, 5.057, 20.832], [-9.368, 3.36, 20.773], [-1.141, 0.924, 21.062], [-8.2, -0.849, 21.119], [-3.205, 2.561, 21.195], [-10.214, 0.873, 21.076], [-4.913, 0.58, 21.531], [-11.874, -1.126, 21.337], [-4.588, 5.033, 22.442], [-11.569, 3.328, 22.33], [-0.286, 5.83, 22.541], [-7.431, 4.042, 22.671], [-0.006, 3.34, 23.48], [-7.086, 1.583, 23.664], [-1.674, 1.309, 23.751], [-8.715, -0.447, 23.814], [-3.792, 2.922, 23.913], [-10.766, 1.285, 23.829], [-2.504, 5.754, 24.03], [-9.585, 4.076, 24.443], [-4.623, 0.427, 24.282], [-11.605, -1.203, 23.998]]}, "structure_relaxed_in_r2scan": {"lattice_angstrom": [[0.0, 6.951, 0.0], [-14.047, -3.476, 0.0], [4.516, -1.028, 41.849]], "species": ["Sn", "Sn", "Pd", "Pd", "Pd", "Pd", "Sn", "Sn", "Pd", "Sn", "Sn", "Pd", "Pd", "Pd", "Sn", "Sn", "Sn", "Sn", "Ge", "Ge", "Ge", "Ge", "Ge", "Ge", "Ge", "Ge", "Ge", "Ge", "Ge", "Ge", "Ge", "Ge", "Ge", "Ge", "Ge", "Ge", "Ge", "Ge", "Ge", "Ge", "Ge", "Ge", "Ge", "Ge", "Ge", "Ge", "Ge", "Ge", "Ge", "Ge", "Ge", "Ge", "Ge", "Ge", "Ge", "Ge", "Ge", "Ge", "Ge", "Ge", "Ge", "Ge", "Ge", "Ge", "Ge", "Ge", "Ge", "Ge", "Ge", "Ge", "Ge", "Ge", "Ge", "Ge", "Ge", "Ge", "Ge", "Ge", "Ge", "Ge", "Ge", "Ge", "Ge", "Ge", "Ge", "Ge", "Ge", "Ge", "Ge", "Ge", "Ge", "Ge", "Ge", "Ge", "Ge", "Ge", "Ge", "Ge", "Ge", "Ge", "Ge", "Ge", "Ge", "Ge", "Ge", "Ge", "Ge", "Ge", "Ge", "Ge", "Ge", "Ge", "Ge", "Ge", "Ge", "Ge", "Ge", "Ge", "Ge", "Ge", "Ge", "Ge", "Ge", "Ge", "Ge", "Ge", "Ge", "Ge", "Ge", "Ge", "Sn", "Sn", "Sn", "Sn", "Pd", "Pd", "Pd", "Sn", "Sn", "Pd", "Sn", "Sn", "Pd", "Pd", "Pd", "Pd", "Sn", "Sn", "Pd", "Pd", "Sn", "Sn", "Sn", "Sn", "Pd", "Pd", "Sn", "Sn", "Pd", "Pd", "Pd", "Pd", "Sn", "Sn", "Pd", "Pd", "Sn", "Sn", "Sn", "Sn", "Pd", "Pd", "Sn", "Sn", "Pd", "Pd", "Pd", "Pd", "Sn", "Sn", "Pd", "Pd", "Sn", "Sn", "Sn", "Sn", "Pd", "Pd"], "cartesian_positions_angstrom": [[-3.696, 1.216, -17.304], [-10.71, -0.732, -17.169], [-10.301, 3.642, -16.11], [-3.379, 5.639, -16.284], [-6.27, 4.646, -16.329], [-13.409, 2.838, -16.099], [-6.063, 2.188, -15.333], [-12.816, 0.441, -15.116], [-7.687, 0.056, -15.29], [-2.254, 3.493, -15.102], [-9.606, 1.625, -14.474], [-0.266, 1.812, -14.498], [-3.632, 1.344, -14.553], [-10.426, -0.908, -14.439], [-1.606, 6.421, -14.374], [-8.247, 4.46, -14.42], [-5.274, -0.81, -14.373], [-12.046, 3.853, -14.076], [-3.96, 2.186, -12.164], [-8.159, 2.393, -12.028], [-0.037, 2.267, -12.028], [-10.08, -1.117, -11.953], [-1.936, 5.768, -11.792], [-12.029, 2.429, -11.78], [-5.957, -1.163, -11.826], [-8.037, 0.035, -11.146], [-12.1, 0.022, -11.143], [-5.983, 3.383, -11.249], [-2.028, 3.402, -11.148], [-3.951, -0.0, -10.997], [-10.036, 3.558, -10.949], [-14.043, -3.438, -10.93], [-8.029, 0.013, -8.652], [-12.062, 0.026, -8.65], [-6.014, 3.442, -8.711], [-2.018, 3.462, -8.653], [-4.004, -0.007, -8.556], [-10.014, 3.504, -8.524], [-14.047, 3.488, -8.51], [-7.982, 4.64, -7.803], [-10.039, 1.154, -7.799], [-4.023, 4.604, -7.811], [-6.026, 1.156, -7.797], [-0.018, 4.621, -7.789], [-12.034, -2.286, -7.771], [-2.012, 1.169, -7.762], [-8.027, 4.634, -5.325], [-4.013, 4.634, -5.325], [-6.02, 1.158, -5.325], [0.0, 4.634, -5.325], [-2.007, 1.158, -5.325], [-10.033, 1.158, -5.325], [-12.04, -2.317, -5.325], [-6.02, -1.158, -4.506], [-2.007, 5.793, -4.506], [-4.013, 2.317, -4.506], [-12.04, 2.317, -4.506], [0.0, 2.317, -4.506], [-8.027, 2.317, -4.506], [-10.033, -1.158, -4.506], [-6.02, -1.158, -2.048], [-2.007, 5.793, -2.048], [-4.013, 2.317, -2.048], [-12.04, 2.317, -2.048], [0.0, 2.317, -2.048], [-8.027, 2.317, -2.048], [-10.033, -1.158, -2.048], [-4.013, 0.0, -1.229], [0.0, 6.951, -1.229], [-2.007, 3.476, -1.229], [-10.033, 3.476, -1.229], [-12.04, 0.0, -1.229], [-6.02, 3.476, -1.229], [-8.027, 0.0, -1.229], [-4.013, 0.0, 1.229], [0.0, 6.951, 1.229], [-2.007, 3.476, 1.229], [-10.033, 3.476, 1.229], [-12.04, 0.0, 1.229], [-6.02, 3.476, 1.229], [-8.027, 0.0, 1.229], [-2.007, 1.158, 2.048], [-12.04, -2.317, 2.048], [0.0, 4.634, 2.048], [-8.027, 4.634, 2.048], [-10.033, 1.158, 2.048], [-4.013, 4.634, 2.048], [-6.02, 1.158, 2.048], [-2.007, 1.158, 4.506], [-12.04, -2.317, 4.506], [0.0, 4.634, 4.506], [-8.027, 4.634, 4.506], [-10.033, 1.158, 4.506], [-4.013, 4.634, 4.506], [-6.02, 1.158, 4.506], [0.0, 2.317, 5.325], [-10.033, -1.158, 5.325], [-12.04, 2.317, 5.325], [-6.02, -1.158, 5.325], [-8.027, 2.317, 5.325], [-2.007, 5.793, 5.325], [-4.013, 2.317, 5.325], [-6.015, -1.166, 7.763], [-10.039, -1.188, 7.772], [-8.009, 2.333, 7.79], [-2.001, 5.798, 7.798], [-4.004, 2.349, 7.812], [-12.034, 2.324, 7.8], [-0.044, 2.313, 7.804], [-8.026, -0.01, 8.513], [-12.06, -0.026, 8.526], [-4.022, 0.01, 8.56], [-6.009, 3.492, 8.655], [-2.013, 3.511, 8.713], [-10.012, 3.453, 8.653], [-14.045, 3.465, 8.656], [-8.03, -0.032, 10.934], [-12.039, -0.077, 10.951], [-4.077, 0.006, 11.002], [-5.998, 3.556, 11.151], [-2.045, 3.574, 11.252], [-9.972, 3.46, 11.147], [-14.036, 3.446, 11.15], [-2.07, 1.169, 11.831], [-10.046, 1.053, 11.78], [-6.092, 1.192, 11.796], [-11.994, -2.352, 11.958], [-13.915, 1.087, 12.032], [-7.989, 4.691, 12.034], [-4.067, 4.772, 12.171], [-10.03, -0.354, 14.084], [-2.751, 0.83, 14.384], [-13.826, -0.962, 14.428], [-6.42, 0.551, 14.383], [-11.648, -2.546, 14.446], [-4.394, 5.626, 14.561], [-7.763, -1.791, 14.503], [-12.469, 1.872, 14.479], [-5.777, 3.481, 15.113], [-0.338, -0.032, 15.304], [-9.261, 3.062, 15.13], [-1.962, 4.789, 15.344], [-8.668, 0.665, 16.105], [-1.76, 2.333, 16.337], [-4.648, 1.338, 16.294], [-11.773, -0.141, 16.123], [-11.366, -2.714, 17.181], [-4.332, -1.184, 17.316], [-12.933, 2.11, 17.612], [-5.965, 3.737, 17.858], [-1.025, 0.224, 17.832], [-7.965, -1.539, 17.44], [-13.765, -0.385, 17.97], [-6.83, 1.269, 18.05], [-1.862, 4.666, 18.166], [-8.888, 2.991, 18.01], [-3.528, 2.622, 18.394], [-10.479, 0.912, 18.203], [-3.223, 0.136, 19.366], [-10.119, -1.564, 19.218], [-12.98, -2.509, 19.421], [-6.015, -0.797, 19.5], [-12.659, 1.943, 20.346], [-5.716, 3.649, 20.529], [-0.294, 3.415, 20.69], [-7.339, 1.624, 20.848], [-2.371, 5.039, 20.836], [-9.364, 3.34, 20.764], [-1.148, 0.929, 21.026], [-8.202, -0.845, 21.098], [-3.226, 2.552, 21.17], [-10.226, 0.871, 21.012], [-4.905, 0.548, 21.518], [-11.848, -1.155, 21.334], [-4.583, 5.001, 22.444], [-11.549, 3.289, 22.363], [-0.295, 5.831, 22.494], [-7.449, 4.058, 22.641], [0.01, 3.343, 23.463], [-7.085, 1.58, 23.656], [-1.652, 1.297, 23.694], [-8.674, -0.504, 23.854], [-3.799, 2.87, 23.889], [-10.733, 1.219, 23.808], [-2.489, 5.738, 24.033], [-9.598, 4.026, 24.427], [-4.632, 0.374, 24.254], [-11.6, -1.249, 24.004]]}}], "notes_on_the_results": {"notes": ["at hole barriers under 0.02 eV the Fermi level is inside r²SCAN's own valence band, whose holes may hold the barrier up", "the search could add or remove atoms at the chemical potentials given, as if from a reservoir, and the interface energy includes what that gained; had the two crystals been their only source, with pure elements left over, the same cells would give 0.81 J/m², or less if those elements reacted in turn"]}, "run_times": ["structure search with the learned potential PET-MAD, 7 runs (142 to 208 atoms): 619 to 963 s each on 16 vCPUs (AMD EPYC, Intel Xeon).", "r²SCAN relaxation in our DFT code, 4 runs (188 to 208 atoms): 164 to 294 s each on 60 vCPUs (AMD EPYC, Intel Xeon).", "r²SCAN single point in our DFT code (192 atoms): 975 s on 60 vCPUs (Intel Xeon).", "r²SCAN single point in our DFT code, 3 runs (188 to 208 atoms): 140 to 284 s each on 60 vCPUs (AMD EPYC, Intel Xeon)."]}